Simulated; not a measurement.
{"formula": "Pt7Cu", "space_group": "Fm-3m", "property": "surface energy and work function", "of": {"face": "(1 1 1)", "terminations": ["Pt3Cu, with 4 Pt at 2.25 Å beneath it as cut", "4 Pt, with Pt3Cu at 2.25 Å beneath it as cut"]}, "method": {"name": "r²SCAN on a slab", "program": "dft", "known_error": "In our r²SCAN tests, work functions were 0.2 eV too low on average and up to 0.7 (37 faces of 16 crystals), and five elements' mean surface energies within 21% of measurement; compounds' are untested."}, "notes": ["The surface stress is rough: in our test on one face of a metal, it went from 0.8 to 1.9 N/m with the mesh and the thickness.", "The cut breaks 34.1 Pt–Pt (2.76 Å) and 11.4 Pt–Cu (2.76 Å) bonds per nm², for the two new faces together.", "The slab's two sides differ, so its energy and stress are their means, and any pair of numbers is in the order of the terminations.", "The slab is bare and stoichiometric. A learned potential (PET-OMat) chose its cut and starting positions, from which r²SCAN relaxed it, with its middle held. A reconstruction may have been missed, and no other thickness was tried.", "The values leave out spin–orbit coupling."], "structure": {"cell": {"a": 7.806}, "sites": [["Pt", "4a", 0, 0, 0], ["Pt", "24d", 0, 0.25, 0.25], ["Cu", "4b", 0.5, 0.5, 0.5]], "relaxed_in": "r²SCAN", "starting_structure": "a measured one from the Crystallography Open Database", "slab": {"atoms": 24, "thickness_A": 13.5, "surface_cell": {"a": 5.52, "b": 5.52, "gamma": 120.0}}}, "values": {"mean_surface_energy_J_per_m2": 1.72, "work_function_eV": [5.56, 5.7], "mean_tensile_surface_stress_averaged_over_directions_N_per_m": 4.6, "outer_atoms_move_out_from_slab_middle_A": [{"Pt": 0.0, "Cu": -0.01}, {"Pt": -0.01}]}, "ground_state": {"method": "r²SCAN", "program": "dft", "energy_above_hull_meV_per_atom": 0, "magnetic_order": "none"}, "run_times": {"this_property": ["The learned potential PET-OMat, first guess at the structure, which DFT may not use (8 atoms): 7 s on 4 vCPUs (AMD EPYC).", "The learned potential PET-OMat, screening and relaxations of candidate slabs, 3 runs (at most 112 atoms): from 24 s (1 face) to 56 s (7 faces) on 16 vCPUs, summing to 1.8 min.", "r²SCAN relaxation in a fixed cell, 4 runs (cell with vacuum): from 71 s (24 atoms, 49 k-points, 4 steps) to 8.5 min (32 atoms, 35 k-points, 4 steps) on 16 vCPUs, summing to 17 min.", "r²SCAN single point, 4 runs (cell with vacuum): from 37 s (24 atoms, 100 k-points) to 3.1 min (32 atoms, 70 k-points) on 16 vCPUs (AMD EPYC), summing to 6.8 min.", "r²SCAN single point, 3 runs (8 atoms): from 1.8 min (1,500 k-points) to 3.1 min (1,680 k-points) on 4 vCPUs (Intel Xeon), summing to 6.7 min.", "Together these used 7.2 vCPU-hours.", "These runs were for 4 cuts of its faces together."]}}